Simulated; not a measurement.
{"film": "amorphous In–Ga–Zn oxide (In:Ga:Zn = 2:3:1)", "defect": "an oxygen vacancy", "method": "Plane-wave PAW DFT in VASP 6.6.1, with the potentials In_d, Ga_d_GW, Zn, O and H, at 450 eV, in a periodic amorphous cell of about 72 metal atoms, made self-consistent at the one k-point (¼, ¼, ¼). Each run begins with a rough one in PBEsol, which in a charged cell gives a BRMIX warning, as it starts from neutral atoms. Every run is a single point at a structure that r²SCAN relaxed in our DFT code, in a cell that a learned potential had quenched. A defect's structure is a minimum from a search about one site. It needn't be the lowest there, nor its charge the stable one. The cell has one defect for about 100 O, and a uniform background cancels any charge. Its O are matched to the perfect film's by the least movement, which also names any vacant site, and a distance from the defect is from the nearest of that site and its H. The O K edge is the absorption of X-rays by one O's 1s electron, in the dipole approximation, as the mean of three polarisations. The cell is made self-consistent, without spin, with a whole 1s electron or half of one taken from that O and from the cell, in the meta-GGA r²SCAN or LAK. With that density held, the empty levels are found at four special k-points. A line's energy is its level, plus the cost in total energy of the whole hole in the same functional, plus one constant for each method, which puts crystalline ZnO's highest peak at 537.6 eV, the median of seven published spectra, which span 1.1 eV. Lines are Gaussians, 1 eV wide at half height, and there are no vibrations or excitations of a second electron. Everything is for 528 to 548 eV. The edge is where the cross-section first reaches 0.25 Mb, the mean energy is weighted by it, and a peak is a maximum that stands out by 3% of the highest. An initial-state shift is the depth of r²SCAN's 1s level with no hole, less the mean in the perfect cell. For that, the levels of the half of the atoms that lie furthest from the defect are aligned with the perfect cell's. The O is the hydroxyl's, or at a vacancy the one within 4 Å whose level the vacancy changes most, up or down. It's compared with the O at the same site of the perfect film. A film's spectrum would be the mean over all its O. The initial-state shifts aren't corrected for the charged defect's periodic images or background. In, Ga and Zn count as bonded to O within 2.65, 2.35 and 2.5 Å, and to H within 2.45, 2.2 and 2.25, and H to O within 1.3.", "film's_making": "The film is modelled by 8 cubic, periodic and stoichiometric cells of 174 atoms, with no surface and no hydrogen of their own. A learned potential cooled each from a melt, at 10 K/ps from 1,900 to 700 K, at no pressure. r²SCAN relaxed the cells to zero pressure, though a cube keeps a shear stress of about 1 GPa, and aged them: it put a vacancy (neutral, and +2) or a proton at each O, or a hydride beside each metal atom, relaxed, undid that and relaxed again, and kept any form that was over 0.04 eV lower with no O–O or metal–metal bond. A wider search can still find lower ones. A sputtered or ALD film isn't made so, and its structure may differ.", "known_errors": "At three sites in r²SCAN with a whole hole, a 3×3×3 mesh in place of the four k-points changed the cross-section by 1% on average, and moved the edge and peaks by at most 0.1 eV, though a faint peak can come or go. No larger cell was tried, and no second code has repeated a spectrum.", "lab_check": "Six measured peaks of crystalline β-Ga₂O₃, In₂O₃ and Mg(OH)₂ were compared with our nearest ones. On the scale that we had fixed beforehand, from the highest peaks of ZnO and MgO, r²SCAN's with a whole hole were 1.0 eV off on average, or 30% of the peaks' spacing, which misses our bar of 15%. That matched different peaks of MgO, so after seeing the spectra we set the scale here on ZnO alone. On it the miss is 0.5 eV (15%) with a whole hole in either functional, which is no fresh test. Half a hole does as well on the oxides, but gives no separate first peak in the hydroxide. The heights weren't checked, and we found no measured spectrum of a film like these or of a defect.", "series": "O K edges: oxygen vacancies in amorphous In–Ga–Zn oxide (In:Ga:Zn = 2:3:1)", "cell": {"name": "cell 7, site 124", "atoms_with_no_defect": "In24 Ga36 Zn12 O102", "side_Å": 12.98, "film's_density_g/cm³": 5.81}, "charge": "+2", "metals_about_the_vacant_site_in_the_perfect_film": "InGa2", "atoms_within_4_Å_of_the_defect_or_described_below,_by_their_numbers_in_this_cell,_xyz_in_Å": "the vacant site: 0.00 0.00 0.00; Ga 27: -0.70 1.79 0.42; O 148: -0.65 0.48 1.79; In 19: 1.00 -0.93 1.43; O 145: 0.22 2.05 -1.18; O 131: 0.86 -0.64 -2.51; O 126: 1.99 -1.95 -0.23; O 136: 2.38 0.79 1.62; Ga 31: -0.40 -1.97 -2.25; O 86: -1.09 -2.74 -0.78; Ga 47: 1.21 1.27 -2.52; O 83: -2.49 1.82 0.08; O 172: -0.41 -2.32 2.07; O 161: 2.86 0.78 -1.70; O 92: -2.08 -1.09 -2.52; Ga 24: 2.96 -1.04 -1.52; O 144: 0.10 3.33 1.13; Ga 45: -2.20 0.32 3.00; Ga 53: -2.87 -2.23 -1.29; Zn 63: -3.86 0.43 0.21; O 168: -3.68 -1.46 0.06; In 5: 1.92 2.77 2.12", "O": "atom 148", "is": "the most changed O within 4 Å", "neighbours_(and_how_many_O_each_metal_has)": "Ga at 1.89 Å (4 O), Ga at 1.97 Å (4 O), In at 2.20 Å (5 O)", "from_the_defect_Å": 1.97, "in_the_perfect_film": "Ga at 1.86 Å (4 O), Zn at 1.91 Å (4 O), In at 2.11 Å (5 O)", "moved_from_there_Å": 1.16, "initial-state_shift_in_r²SCAN_eV": 0.77, "of_which_the_change_from_the_perfect_film_eV": 0.94, "absorption_in_the_perfect_film": {"cross-section_in_Mb_at_every_0.5_eV_from_528_eV": {"r²SCAN, whole hole": "0.00 0.00 0.00 0.00 0.00 0.01 0.02 0.07 0.17 0.40 0.69 0.85 0.98 1.09 0.92 0.73 0.81 0.88 0.91 0.88 0.77 0.65 0.62 0.57 0.50 0.47 0.41 0.34 0.31 0.31 0.32 0.32 0.32 0.36 0.38 0.40 0.44 0.48 0.47 0.43 0.40", "r²SCAN, half a hole": "0.00 0.00 0.00 0.00 0.01 0.02 0.05 0.10 0.20 0.36 0.53 0.64 0.80 1.00 0.98 0.91 0.94 1.04 1.15 1.12 0.96 0.86 0.80 0.72 0.70 0.64 0.52 0.45 0.42 0.41 0.38 0.36 0.39 0.41 0.43 0.47 0.52 0.53 0.50 0.46 0.45", "LAK, whole hole": "0.00 0.00 0.00 0.00 0.00 0.01 0.02 0.07 0.19 0.42 0.70 0.85 0.99 1.08 0.88 0.72 0.80 0.85 0.86 0.84 0.74 0.63 0.60 0.54 0.47 0.44 0.40 0.34 0.30 0.30 0.31 0.31 0.32 0.36 0.38 0.39 0.43 0.47 0.45 0.41 0.39"}, "peaks_in_eV_(and_Mb)": {"r²SCAN, whole hole": "534.5 (1.09), 537.0 (0.91), 546.7 (0.48)", "r²SCAN, half a hole": "534.7 (1.03), 537.1 (1.16), 546.3 (0.53)", "LAK, whole hole": "534.4 (1.08), 536.9 (0.86), 546.6 (0.47)"}, "edge_eV": {"r²SCAN, whole hole": 532.21, "r²SCAN, half a hole": 532.18, "LAK, whole hole": 532.17}, "mean_energy_eV": {"r²SCAN, whole hole": 538.68, "r²SCAN, half a hole": 538.97, "LAK, whole hole": 538.64}}, "absorption_with_the_defect": {"cross-section_in_Mb_at_every_0.5_eV_from_528_eV": {"r²SCAN, whole hole": "0.00 0.00 0.00 0.00 0.00 0.01 0.05 0.11 0.33 0.84 1.20 1.19 1.08 0.85 0.74 0.68 0.63 0.67 0.70 0.63 0.51 0.46 0.46 0.51 0.55 0.49 0.43 0.42 0.41 0.41 0.42 0.46 0.46 0.39 0.38 0.41 0.41 0.41 0.41 0.41 0.43", "r²SCAN, half a hole": "0.00 0.00 0.00 0.00 0.00 0.02 0.06 0.15 0.34 0.64 0.97 1.12 1.12 1.07 1.04 0.88 0.77 0.85 0.90 0.78 0.65 0.60 0.64 0.70 0.64 0.56 0.54 0.51 0.49 0.49 0.53 0.55 0.48 0.45 0.47 0.47 0.47 0.46 0.47 0.49 0.51", "LAK, whole hole": "0.00 0.00 0.00 0.00 0.00 0.02 0.06 0.13 0.41 0.94 1.17 1.12 1.03 0.82 0.70 0.65 0.63 0.66 0.66 0.58 0.46 0.43 0.44 0.51 0.56 0.48 0.40 0.40 0.40 0.40 0.42 0.45 0.46 0.40 0.38 0.40 0.40 0.40 0.40 0.40 0.42"}, "peaks_in_eV_(and_Mb)": {"r²SCAN, whole hole": "533.1 (1.22), 536.9 (0.70), 539.9 (0.56), 543.7 (0.47)", "r²SCAN, half a hole": "533.7 (1.14), 536.9 (0.90), 539.5 (0.70), 543.3 (0.55)", "LAK, whole hole": "533.0 (1.17), 536.7 (0.66), 539.9 (0.56), 543.8 (0.47)"}, "edge_eV": {"r²SCAN, whole hole": 531.88, "r²SCAN, half a hole": 531.79, "LAK, whole hole": 531.79}, "mean_energy_eV": {"r²SCAN, whole hole": 538.47, "r²SCAN, half a hole": 538.7, "LAK, whole hole": 538.42}}, "change_from_the_perfect_film_eV": {"edge": {"r²SCAN, whole hole": -0.32, "r²SCAN, half a hole": -0.39, "LAK, whole hole": -0.38}, "mean energy": {"r²SCAN, whole hole": -0.21, "r²SCAN, half a hole": -0.27, "LAK, whole hole": -0.22}}, "run_times": ["r²SCAN ground state, with core levels and field gradients, in VASP, 2 runs (173 to 174 atoms): 613 to 748 s each on 16 vCPUs (AMD EPYC).", "r²SCAN single point with a core hole, and its absorption at that density, in VASP, 2 runs (173 to 174 atoms): 1,620 to 4,006 s each on 16 vCPUs (AMD EPYC, Intel Xeon).", "r²SCAN single point with half a core hole, and its absorption at that density, in VASP, 2 runs (173 to 174 atoms): 1,896 to 2,248 s each on 16 vCPUs (AMD EPYC).", "LAK single point with a core hole, and its absorption at that density, in VASP, 2 runs (173 to 174 atoms): 1,602 to 3,009 s each on 16 vCPUs (AMD EPYC, Intel Xeon).", "LAK ground state, with core levels and field gradients, in VASP, 2 runs (173 to 174 atoms): 560 to 1,134 s each on 16 vCPUs (Intel Xeon)."]}